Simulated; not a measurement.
{"formula": "Rb3LaAc2O6", "space_group": "C2/m", "property": "orbital make-up of the electronic states", "method": {"name": "r²SCAN, with Löwdin's projections of the states", "program": "our DFT code", "known_error": "In our tests on 61 crystals, our DFT code and VASP agreed within 0.05 eV on a centre and 1 point on a share nine times in ten, but another choice of orbitals often changes a share by 10 to 60% of itself, and typically moves a centre by 0.1 eV, or by 0.3 for an early metal's d and 0.7 for a metal's p."}, "notes": ["Our DFT code projects the states on free atoms' orbitals, made orthogonal by Löwdin's method, and our own script averages over energy, so counts and shares are approximate.", "A shell's centre is the mean energy of the middle 80% of its filled states, over all its element's atoms, and its marks are the means around their 10% and 90% points. Its count includes its share of the bonds, so a formally empty shell has one too.", "What a shell has below the lowest energy that is counted, as in the 2s bands of N, O and F, is left out, so its count can be short.", "Energies are from the valence-band top, and states are counted down to −12 eV, or −17 for Rb 4p. A shell may have gaps between its marks, so its centre is a mean and needn't be a level. Weight in a distant band can pull a mark far out, and the centre too.", "The shares of the highest filled and the lowest empty state are means over any states that are degenerate with them. Those within 0.3 eV can differ, since a flatter band nearby can outweigh that state.", "The d shells of La and Ac are wide enough to take in part of the neighbours' states, so their weight in the filled states can be too high.", "The f shell of La is empty in the free atom, so its count is mixed in from other states, and its weight in the filled states depends much on the projection.", "The f shell of Ac is empty in the free atom, so its count is mixed in from other states, and its weight in the filled states depends much on the projection.", "These states are calculated without spin–orbit coupling, which would split Rb 4p.", "The remaining notes are on the crystal's structure and ground state.", "The gap in r²SCAN is typically 20 to 30% too narrow, by our tests.", "With spin–orbit coupling a gap in r²SCAN is usually too narrow, so it needn't be nearer the real one than the gap without."], "caution": "Some of these results are doubtful; see the notes after them.", "structure": {"cell": {"a": 6.633, "b": 11.489, "c": 6.928, "beta": 108.59}, "sites": [["Rb", "2a", 0, 0, 0], ["Rb", "4g", 0, 0.3358, 0], ["La", "2d", 0, 0.5, 0.5], ["Ac", "4h", 0, 0.1668, 0.5], ["O", "4i", 0.2361, 0, 0.6853], ["O", "8j", 0.2245, 0.3372, 0.6854]], "relaxed_in": "r²SCAN", "starting_structure": "a calculated one from the Alexandria database"}, "values": {"filled_shells": {"Rb 4p": {"electrons_per_atom": 5.9, "centre_eV": -10.26, "lower_mark_eV": -10.6, "upper_mark_eV": -10.1}, "La 5d": {"electrons_per_atom": 1.2, "centre_eV": -1.45, "lower_mark_eV": -3.2, "upper_mark_eV": -0.5}, "La 4f": {"electrons_per_atom": 0.2, "centre_eV": -0.68, "lower_mark_eV": -1.8, "upper_mark_eV": -0.2}, "Ac 6d": {"electrons_per_atom": 1.2, "centre_eV": -1.43, "lower_mark_eV": -3.9, "upper_mark_eV": -0.6}, "Ac 5f": {"electrons_per_atom": 0.5, "centre_eV": -0.93, "lower_mark_eV": -6.1, "upper_mark_eV": -0.3}, "O 2p": {"electrons_per_atom": 4.9, "centre_eV": -0.98, "lower_mark_eV": -1.8, "upper_mark_eV": -0.3}}, "shares_within_0.3_eV_of_the_valence_band_top_percent": {"O 2p": 87, "Ac 5f": 2, "Ac 6d": 1, "La 4f": 1, "La 5d": 1, "the rest": 8}, "shares_within_0.3_eV_of_the_conduction_band_bottom_percent": {"Ac 6d": 34, "La 5d": 14, "O 2p": 5, "Ac 5f": 1, "the rest": 45}, "shares_of_the_highest_filled_state_percent": {"O 2p": 89, "Ac 5f": 1, "the rest": 10}, "shares_of_the_lowest_empty_state_percent": {"O 2p": 6, "Ac 6d": 4, "the rest": 90}}, "ground_state": {"method": "r²SCAN", "program": "our DFT code", "energy_above_hull_meV_per_atom": 2, "magnetic_order": "none"}, "notes_on_the_results": {"notes": ["The highest energy at which Rb 4p holds most of the states is −9.94 eV, and the next band begins 7.65 eV above that.", "The rest of the states lies in shells that aren't named, such as most elements' outer s, or in no orbital, as between the atoms. At the conduction-band bottom it is so large that the named shells are a poor description. Most metals' empty p shells aren't projected on, so their neighbours' counts and shares take in part of that weight."]}, "run_times": {"this_property": ["Our DFT code, r²SCAN single point with density of states (12 atoms, 100 k-points, 900-point k-mesh for the density of states): 84 s on 16 vCPUs (Intel Xeon)."]}}